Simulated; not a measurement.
{"formula": "IrPdZn4", "space_group": "C2/m", "property": "plasma frequency and Fermi velocity", "method": {"name": "r²SCAN", "program": "The DFT code and BoltzTraP2 26.3.1", "known_error": "In our tests on 28 metals, its plasma frequencies missed the measured ones by 13% in the median and were mostly too high, most of all in the magnets Fe and FeSn, at 1.7 and 2.6 times the measured."}, "notes": ["BoltzTraP2 interpolated the bands from 713 irreducible k-points. The sums over the Fermi surface are at 300 K, without spin–orbit coupling. The plasma frequency is Drude's, unscreened. All electrons are taken to have one mean free path λ, which isn't calculated. Correlations that make electrons heavier are left out."], "structure": {"cell": {"a": 8.849, "b": 2.865, "c": 7.168, "beta": 113.9}, "sites": [["Ir", "2a", 0, 0, 0], ["Pd", "2c", 0, 0, 0.5], ["Zn", "4i", 0.3365, 0, 0.1646], ["Zn", "4i", 0.3357, 0, 0.6721]], "relaxed_in": "r²SCAN", "starting_structure": "a calculated one from the Alexandria database"}, "values": {"plasma_frequency_eV": 6.16, "rms_fermi_velocity_1e5_m_per_s": 8.2, "resistivity_times_mean_free_path_1e-16_ohm_m2": 11.0, "lowest_plasma_frequency_eV": 5.26, "highest_plasma_frequency_eV": 6.89, "resistivity_times_mean_free_path_along_best_axis_1e-16_ohm_m2": 9.14, "resistivity_times_mean_free_path_along_worst_axis_1e-16_ohm_m2": 14.2}, "ground_state": {"method": "r²SCAN", "program": "dft", "energy_above_hull_meV_per_atom": 62, "magnetic_order": "none"}, "notes_on_the_results": {"notes": ["The plasma frequency is 6.89 eV at 8° from a, 6.22 at 8° from the normal to the ab plane and 5.26 along b, with a root mean square of 6.16. On their own k-mesh, these sums have 0.30 states per eV and atom at the Fermi level.", "The resistivity times λ is 9.14 × 10⁻¹⁶ Ω m² at 11° from a, 10.9 at 11° from the normal to the ab plane and 14.2 along b, with a harmonic mean of 11.0."]}, "run_times": {"this_property": ["r²SCAN single point with band energies, 3 runs (6 atoms, 600 k-points): from 9 s (bands at 713 k-points) to 13 s (bands at 262 k-points) on 16 vCPUs (AMD EPYC), summing to 31 s.", "BoltzTraP2, band interpolation and Boltzmann transport, 2 runs (6 atoms, 4 bands): 12 s (262 irreducible k-points) and 13 s (713 irreducible k-points) on 4 vCPUs (AMD EPYC).", "Together these used 9.9 vCPU-minutes."]}}